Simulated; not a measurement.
{"title": "an adsorbed RhF taking F from the terrace, and leaving as RhF₂, on Rh(111) with 1 F on the cell's terrace", "sort": "a metal adatom's uptake of a ligand, and its desorption", "process": "chemical etching, by neutral molecules or atoms in a vacuum, with no ions, light or solvent", "equation": "*RhF + *F → RhF₂(g)", "notation": "A star marks an atom or group that is bound to the metal, and (g) one molecule in the gas. The adatom is written with every ligand that touches it, whether or not that also touches the terrace.", "surface": "Rh(111), with one Rh adatom as *RhF, and 1 further F on the terrace in each cell (1.0 per nm²). A learned potential relaxed 240 arrangements, and DFT 3 of the lowest that have just those ligands on the adatom, a further F near it and a whole terrace. The lowest that kept those ligands and the terrace in DFT is used, and another form may be lower.", "series": [{"series": "A metal's adatom takes a ligand from the terrace and desorbs (the element that it takes: F; the atoms of that element that it already has: 1; its other ligands, which are O atoms: 0; the atoms of that element on the cell's terrace: 1)", "what_changes": "the metal and its face", "here": "Rh on Rh(111)"}, {"series": "A metal's adatom takes a ligand from the terrace and desorbs (the metal and its face: Rh on Rh(111); the atoms of that element that it already has: 1; its other ligands, which are O atoms: 0; the atoms of that element on the cell's terrace: 1)", "what_changes": "the element that it takes", "here": "F"}, {"series": "A metal's adatom takes a ligand from the terrace and desorbs (the metal and its face: Rh on Rh(111); the element that it takes: F; its other ligands, which are O atoms: 0; the atoms of that element on the cell's terrace: 1)", "what_changes": "the atoms of that element that it already has", "here": 1}, {"series": "A metal's adatom takes a ligand from the terrace and desorbs (the metal and its face: Rh on Rh(111); the element that it takes: F; the atoms of that element that it already has: 1; its other ligands, which are O atoms: 0)", "what_changes": "the atoms of that element on the cell's terrace", "here": 1}], "method": {"slab": "The slab was cut from the bulk crystal, with 4 atomic layers. The lowest 2 are held at the bulk's places. For this record DFT relaxed all but the 32 held atoms of the slab's 67 (Rh₆₅F₂), in a periodic cell of 10.71 by 10.71 Å at 120° (0.99 nm²) that is 22.5 Å high.", "dft": "Plane-wave PAW DFT, with a cutoff of 570 eV (around which the plane waves fade out), a 3×3 mesh of k-points centred on Γ, Gaussian smearing of 0.2 eV and a dipole correction. Each gas is one molecule in a box, at the same cutoff. Structures were converged on r²SCAN+rVV10's own forces, to 0.03 eV/Å unless a doubt says otherwise, by our optimiser, in which a learned potential only chooses the next point. Each energy is then a single point with a search for lower electronic states, magnetic ones included. That search keeps the metal's magnetic order.", "search": "Paths were searched with the potential PET-MAD (PET-MAD-S 1.6, learned from r²SCAN without spin), with D3(BJ) added. From 2 choices of reacting atoms it relaxed 95 poses with the bonds half made, tried to climb from 3 of them to saddles, and drove the bonds from 10 other starts, and found 12 paths, repeats included. The choices were of these sorts: with F pulled along the terrace; with F pulled off the terrace. 4 of the lowest paths were then tried in DFT. The record gives the lowest, preferring those without side reactions. Each saddle has a negative curvature in DFT, and was followed down on both sides. A lower path, or another reaction altogether, may exist. Beside those counts, a second search from 22 new starts, with another learned potential, offered DFT two further paths. The path leaves out a move of over 1 Å on the terrace. So a learned potential tried 265 hops, turns and uptakes, in search of a whole route, with any minima that the terrace's symmetry or an exchange of like atoms relates taken as one. DFT sized 1 route, by a few steps of relaxation at new minima, and across the proposed modes of new saddles.", "zero_point_terms": "They are harmonic, from the vibrations of 9 atoms at and around the reacting bonds, with all the others held.", "warnings": "The optimiser's points go through the program's interface for dynamics, which can warn of a trajectory's energy whenever the search jumps to an unrelated structure. A real change of electronic state at a given structure shows against its single point, and is then listed as a doubt."}, "known_errors": ["This sort of step hasn't been checked against measurements. In a related check of 14 measured bonds of H, O, Cl and I atoms to metals, r²SCAN+rVV10 overbound by a mean 12% (28% in the four with a halogen), where RPBE erred by 5%.", "In 25 such steps whose site and path were searched again, from other seeds and harder, the barrier moved by a mean 0.09 eV (16%). It fell by 0.1 to 0.2 eV in four, and rose by 0.1 to 0.5 eV in six. ", "Energies are electronic ones, extrapolated to no smearing, with no zero-point, thermal or entropy terms and no spin–orbit coupling. They hold for this slab and coverage, and the slab's size wasn't varied for this case.", "The adatom stands for one that a step edge, an ion or earlier etching has supplied, and the cost of making it isn't included. Real metals often etch through a thicker reacted layer, or as dimers and trimers, which weren't calculated."], "doubts": ["The leaving molecule has an open shell, for which semilocal DFT without spin–orbit coupling is less sure. That bears only on the energies to the gas.", "Some of these results are doubtful; see the notes after them."], "reacting_bonds": {"mechanism_searched": "The adatom binds one more F, which may also stay bound to the terrace. The path ends at the adsorbed RhF₂, if that has a minimum, and the desorption is then given only as an energy.", "bonds_to_form": ["Rh65–F67"], "bonds_free_to_break_or_stay": ["Rh50–F67", "Rh62–F67"]}, "outcome": "Two saddles were found on the path. The step's largest rise is from the path's end to the products apart. The barrier counts from before a move of 2.7 Å to the path's start, whose own saddle wasn't located. At the path's end the new ligand is on 1 terrace atom.", "values": [{"quantity": "barrier", "eV": {"r²SCAN+rVV10": 0.2, "RPBE": 0.1}, "zero_point_term_to_add_eV": {"r²SCAN+rVV10": -0.01}}, {"quantity": "reverse barrier", "eV": {"r²SCAN+rVV10": 0.57, "RPBE": 0.23}, "zero_point_term_to_add_eV": {"r²SCAN+rVV10": -0.02}}, {"quantity": "largest rise", "definition": "Each method's own largest rise from one state to a later one, between the reactants and the products, among the states that it calculated. In r²SCAN+rVV10 it's from the path's end to the products apart.", "eV": {"r²SCAN+rVV10": 3.57, "rev-vdW-DF2": 3.32, "RPBE": 2.1}, "agreement": "The slab's 2 methods with dispersion span 0.25 eV, or 7% of r²SCAN+rVV10's value.", "zero_point_term_to_add_eV": {"r²SCAN+rVV10": -0.04}}, {"quantity": "reaction energy", "definition": "The energy of the products apart less that of the surface before the step. It's negative where the step releases energy. The surface after was relaxed from this path's end, and may not be in its lowest form.", "eV": {"r²SCAN+rVV10": 3.2, "rev-vdW-DF2": 3.08, "RPBE": 1.96}, "agreement": "The slab's 2 methods with dispersion agree on the sign, and span 0.12 eV, or 4% of r²SCAN+rVV10's value. RPBE, without dispersion, has the same sign as r²SCAN+rVV10.", "zero_point_term_to_add_eV": {"r²SCAN+rVV10": -0.02}}, {"quantity": "reaction energy before anything leaves", "definition": "The energy of the path's end less that of the surface before the step. The path's end may not be the adsorbed product's lowest form.", "eV": {"r²SCAN+rVV10": -0.37, "rev-vdW-DF2": -0.24}, "zero_point_term_to_add_eV": {"r²SCAN+rVV10": 0.02}}, {"quantity": "desorption energy of what leaves", "definition": "The energy of the products apart less that of the path's end. It includes the surface's relaxation afterwards, and no barrier to it was searched for. The path's end may not be the adsorbed product's lowest form.", "eV": {"r²SCAN+rVV10": 3.57, "rev-vdW-DF2": 3.32, "RPBE": 2.1}, "agreement": "The slab's 2 methods with dispersion agree on the sign, and span 0.25 eV, or 7% of r²SCAN+rVV10's value. RPBE, without dispersion, has the same sign as r²SCAN+rVV10.", "zero_point_term_to_add_eV": {"r²SCAN+rVV10": -0.04}}], "rate_constants": {"about": "log₁₀ of rates in s⁻¹ over one saddle at one site, by harmonic transition-state theory. Each takes its method's energies, and r²SCAN+rVV10's quantum vibrations of the atoms that the zero-point terms cover, with those under 50 cm⁻¹ raised to that. The spread is that of the methods with dispersion. It isn't the whole error, since tunnelling, other paths, anharmonic motion and the other atoms' entropy are left out. None is given where a barrier is too low for the theory, or from a molecule that the method binds by under 3kT. They haven't been checked against measurements, and aren't rates of growth or etching.", "tables": [{"of": "From the surface before the step over saddle 1. The products lie above this saddle, so the whole step can be far slower.", "rates": [{"celsius": 25, "log10_per_second": {"r²SCAN+rVV10": 9.1, "rev-vdW-DF2": 10.2, "RPBE": 10.9}, "spread_in_decades": 1.1}, {"celsius": 250, "log10_per_second": {"r²SCAN+rVV10": 10.6, "rev-vdW-DF2": 11.2, "RPBE": 11.6}, "spread_in_decades": 0.6}, {"celsius": 600, "log10_per_second": {"r²SCAN+rVV10": 11.4, "rev-vdW-DF2": 11.8, "RPBE": 12.0}, "spread_in_decades": 0.4}]}, {"of": "Backwards from the path's end over saddle 1.", "rates": [{"celsius": 25, "log10_per_second": {"r²SCAN+rVV10": 4.0, "rev-vdW-DF2": 7.1, "RPBE": 9.7}, "spread_in_decades": 3.1}, {"celsius": 250, "log10_per_second": {"r²SCAN+rVV10": 8.1, "rev-vdW-DF2": 9.9, "RPBE": 11.3}, "spread_in_decades": 1.8}, {"celsius": 600, "log10_per_second": {"r²SCAN+rVV10": 10.3, "rev-vdW-DF2": 11.4, "RPBE": 12.2}, "spread_in_decades": 1.1}]}]}, "notes": ["A separate search found no form of the adsorbed product that lies more than 0.05 eV below the path's end in r²SCAN+rVV10.", "In rev-vdW-DF2 the atoms' moments differ much from r²SCAN+rVV10's in the surface before the step, saddle 1, saddle 2, the path's end and the surface after the step.", "In RPBE the atoms' moments differ much from r²SCAN+rVV10's in the surface before the step, saddle 1, saddle 2, the path's end and the surface after the step."], "states": {"about": "All of these are r²SCAN+rVV10's, unless a key names another method. An atom's number is its place in the cell, and a bonded neighbour is any atom within about 1.3 times the sum of the covalent radii, which at a saddle can be a mere contact. Energies count from the surface before the step, with any arriving gas far away. An imaginary wavenumber is from DFT's curvature along a direction that the optimiser's model gave, so its size is a lower limit. Atoms' moments are Hirshfeld's. Where a molecule has no bound empty level, its LUMO is a state of its box. A d band's centre is taken from 10 eV below the Fermi level to 5 eV above. The dipole is the whole cell's, and is positive where its positive end is on top.", "in_order": [{"state": "the surface before the step", "is": "a minimum", "energy_eV": 0.0, "lengths_Å": {"Rh65–F67": 4.15, "Rh50–F67": 2.23, "Rh62–F67": 2.2}, "bonded_neighbours_Å": {"Rh50": "F67 2.23, 9 Rh at 2.61 to 2.74", "Rh62": "F67 2.20, 9 Rh at 2.60 to 2.73", "Rh65": "F66 1.86, Rh52 2.42, Rh64 2.43, Rh49 2.43", "F67": "Rh62 2.20, Rh50 2.23, Rh61 2.23"}, "bader_charges_e": {"Rh50": 0.13, "Rh65": 0.43, "F67": -0.64}, "moments_muB": {"cell": 1.56, "Rh50": -0.29, "Rh62": -0.35, "Rh65": -0.19, "F67": -0.02}, "work_function_eV": 6.08, "d_band_centres_from_the_fermi_level_eV": {"Rh50": -2.03, "Rh62": -2.03, "Rh65": -1.94}, "cell's_moment_by_method_muB": {"r²SCAN+rVV10": 1.6, "rev-vdW-DF2": 0.0, "RPBE": 0.0}, "dipole_e_Å": -0.47}, {"state": "the path's start", "is": "a minimum", "energy_eV": 0.2, "lengths_Å": {"Rh65–F67": 2.9, "Rh50–F67": 3.22, "Rh62–F67": 1.95}, "other_bonds_since_the_reactants": "Rh50–Rh65 and Rh61–Rh65 formed, and Rh52–Rh65, Rh61–F67 and Rh64–Rh65 parted"}, {"state": "saddle 1", "is": "a saddle", "energy_eV": 0.2, "lengths_Å": {"Rh65–F67": 2.5, "Rh50–F67": 3.05, "Rh62–F67": 1.99}, "angles_deg": {"Rh50–F67–Rh65": 50, "Rh62–F67–Rh65": 100}, "imaginary_wavenumber_per_cm": 20, "bonded_neighbours_Å": {"Rh50": "10 Rh at 2.41 to 2.86", "Rh62": "F67 1.99, 9 Rh at 2.68 to 2.71", "Rh65": "F66 1.86, Rh61 2.41, Rh50 2.41, Rh49 2.46", "F67": "Rh62 1.99"}, "bader_charges_e": {"Rh50": -0.01, "Rh62": 0.26, "Rh65": 0.58, "F67": -0.63}, "moments_muB": {"cell": 0.85, "Rh50": -0.26, "Rh62": -0.17, "F67": -0.01}, "work_function_eV": 6.25, "other_bonds_since_the_reactants": "Rh61–Rh65 formed, and Rh52–Rh65, Rh61–F67 and Rh64–Rh65 parted"}, {"state": "intermediate 1", "is": "a minimum", "energy_eV": 0.17, "lengths_Å": {"Rh65–F67": 2.18, "Rh50–F67": 3.01, "Rh62–F67": 2.08}, "other_bonds_since_the_reactants": "Rh50–Rh65 and Rh61–Rh65 formed, and Rh52–Rh65, Rh61–F67 and Rh64–Rh65 parted"}, {"state": "saddle 2", "is": "a saddle", "energy_eV": 0.17, "lengths_Å": {"Rh65–F67": 2.14, "Rh50–F67": 3.0, "Rh62–F67": 2.1}, "angles_deg": {"Rh50–F67–Rh65": 54, "Rh62–F67–Rh65": 105}, "imaginary_wavenumber_per_cm": 71, "bonded_neighbours_Å": {"Rh50": "10 Rh at 2.45 to 2.81", "Rh62": "F67 2.10, 9 Rh at 2.67 to 2.71", "Rh65": "F66 1.88, F67 2.14, Rh61 2.45, Rh50 2.45, Rh49 2.64", "F67": "Rh62 2.10, Rh65 2.14"}, "bader_charges_e": {"Rh50": -0.02, "Rh62": 0.2, "Rh65": 0.7, "F67": -0.64}, "moments_muB": {"cell": -0.47, "Rh50": -0.35, "Rh62": -0.19, "Rh65": -1.01, "F67": -0.06}, "work_function_eV": 5.98, "dipole_e_Å": -0.41, "other_bonds_since_the_reactants": "Rh61–Rh65 formed, and Rh52–Rh65, Rh61–F67 and Rh64–Rh65 parted"}, {"state": "the path's end", "is": "a minimum", "energy_eV": -0.37, "lengths_Å": {"Rh65–F67": 1.99, "Rh50–F67": 3.2, "Rh62–F67": 2.12}, "bonded_neighbours_Å": {"Rh50": "10 Rh at 2.47 to 2.75", "Rh62": "F67 2.12, 10 Rh at 2.64 to 3.12", "Rh65": "F67 1.99, F66 2.00, Rh50 2.47, Rh61 2.47, Rh49 3.11, Rh62 3.12", "F67": "Rh65 1.99, Rh62 2.12"}, "bader_charges_e": {"Rh50": -0.02, "Rh62": 0.19, "Rh65": 0.61, "F67": -0.64}, "moments_muB": {"cell": 0.92, "Rh50": -0.28, "Rh62": -0.21, "Rh65": -0.24, "F67": -0.01}, "work_function_eV": 5.23, "dipole_e_Å": 0.0, "other_bonds_since_the_reactants": "Rh49–F66, Rh50–Rh65, Rh61–Rh65 and Rh62–Rh65 formed, and Rh49–Rh65, Rh52–Rh65, Rh61–F67 and Rh64–Rh65 parted"}, {"state": "the surface after the step", "is": "a minimum", "bonded_neighbours_Å": {"Rh50": "9 Rh at 2.66 to 2.68", "Rh62": "9 Rh at 2.66 to 2.68"}, "bader_charges_e": {"Rh50": -0.05, "Rh62": -0.05}, "moments_muB": {"cell": 0.5, "Rh50": -0.46, "Rh62": -0.46}, "work_function_eV": 5.22, "cell's_moment_by_method_muB": {"r²SCAN+rVV10": 0.5, "rev-vdW-DF2": 0.0, "RPBE": 0.0}, "dipole_e_Å": 0.01}, {"state": "the leaving gas", "is": "a molecule of RhF₂", "lengths_Å": {"Rh65–F67": 1.84}, "bonded_neighbours_Å": {"Rh65": "F67 1.84, F66 1.84", "F67": "Rh65 1.84"}, "bader_charges_e": {"Rh65": 1.16, "F67": -0.58}, "moments_muB": {"molecule": 3.0, "Rh65": 2.44, "F66": 0.28, "F67": 0.28}, "homo_lumo_gap_eV": {"r²SCAN+rVV10": 1.4}}]}, "structures": {"about": "Positions in Å of the reacting groups and the atoms that hold them, with the vacuum along +z. The minima and saddles are r²SCAN+rVV10's. The slab is periodic in its plane, so two bonded atoms may be printed a cell apart.", "the path's start": "Rh49 0.08 6.14 12.53; Rh50 -1.33 8.59 12.52; Rh61 -2.75 6.14 12.52; Rh62 -4.03 8.51 12.56; Rh65 -1.35 6.97 14.31; F66 -1.18 6.86 16.16; F67 -3.86 8.42 14.50", "saddle 1": "Rh49 0.06 6.15 12.56; Rh50 -1.33 8.60 12.50; Rh61 -2.75 6.13 12.50; Rh62 -4.02 8.51 12.58; Rh65 -1.44 7.02 14.31; F66 -1.20 6.88 16.15; F67 -3.60 8.26 14.51", "saddle 2": "Rh49 -0.01 6.19 12.55; Rh50 -1.32 8.57 12.50; Rh61 -2.73 6.14 12.50; Rh62 -4.02 8.51 12.58; Rh65 -1.60 7.11 14.45; F66 -0.56 6.50 15.89; F67 -3.45 8.18 14.57", "the path's end": "Rh49 0.03 6.17 12.55; Rh50 -1.33 8.54 12.53; Rh61 -2.71 6.16 12.53; Rh62 -4.05 8.53 12.54; Rh65 -2.01 7.35 14.58; F66 -0.28 6.35 14.63; F67 -3.74 8.34 14.63"}, "notes_on_the_results": {"doubts": ["In r²SCAN+rVV10 this slab is slightly lower with weak magnetic moments, which are probably an artefact of the functional."]}, "run_times": ["search for an adatom's site with the learned potential PET-MAD and D3(BJ), 2 runs (67 atoms): 466 to 480 s each on 16 vCPUs (AMD EPYC, Intel Xeon).", "r²SCAN+rVV10 relaxation, with the learned potential PET-MAD choosing the steps, 12 runs (64 to 67 atoms): 130 to 4,829 s each on 16 vCPUs (AMD EPYC, AMD EPYC 9755, Intel Xeon).", "r²SCAN+rVV10 single point, with a search for lower electronic states, 16 runs (64 to 67 atoms): 439 to 5,285 s each on 16 vCPUs (AMD EPYC, Intel Xeon, Intel Xeon 6975P-C).", "r²SCAN+rVV10 relaxations of a molecule in the DFT code, from several shapes and spins (3 atoms): 1,149 s on 8 vCPUs (AMD EPYC).", "search for the step's paths with the learned potential PET-MAD and D3(BJ) (67 atoms): 790 s on 16 vCPUs (AMD EPYC).", "starts for a second search with the learned potential PET-MAD and D3(BJ) (67 atoms): 303 s on 8 vCPUs (AMD EPYC).", "searches for saddles and their ends with a learned potential, and not DFT, 6 runs (67 atoms): 53 to 100 s each on one shared H100.", "single points on a second search's paths with the learned potential PET-MAD and D3(BJ) (67 atoms): 33 s on 4 vCPUs (AMD EPYC).", "r²SCAN+rVV10 search for saddles and their ends in the DFT code, with the learned potential PET-MAD choosing the steps (67 atoms): 27,567 s on 16 vCPUs (Intel Xeon).", "r²SCAN+rVV10 relaxation of a molecule in the DFT code, with the learned potential PET-MAD choosing the steps, 2 runs (3 atoms): 155 to 159 s each on 8 vCPUs (AMD EPYC, Intel Xeon).", "r²SCAN+rVV10 single point of a molecule in the DFT code, with a search for lower electronic states, 2 runs (3 atoms): 139 to 141 s each on 8 vCPUs (Intel Xeon).", "rev-vdW-DF2 single point of a molecule in the DFT code, with a search for lower electronic states (3 atoms): 56 s on 8 vCPUs (Intel Xeon).", "RPBE single point of a molecule in the DFT code, with a search for lower electronic states (3 atoms): 13 s on 8 vCPUs (AMD EPYC).", "rev-vdW-DF2 single point, with a search for lower electronic states, 2 runs (67 atoms): 268 to 387 s each on 16 vCPUs (AMD EPYC, Intel Xeon).", "RPBE single point, with a search for lower electronic states, 2 runs (67 atoms): 361 to 432 s each on 16 vCPUs (Intel Xeon).", "rev-vdW-DF2 single points on 4 structures in the DFT code, with a search for lower electronic states (67 atoms): 3,165 s on 16 vCPUs (Intel Xeon).", "RPBE single points on 4 structures in the DFT code, with a search for lower electronic states (67 atoms): 1,066 s on 16 vCPUs (AMD EPYC 9R45).", "r²SCAN+rVV10 force constants by finite differences in the DFT code, 5 runs (64 to 67 atoms): 3,595 to 6,448 s each on 16 vCPUs (AMD EPYC, Intel Xeon).", "r²SCAN+rVV10 force constants by finite differences in the DFT code (3 atoms): 690 s on 8 vCPUs (Intel Xeon).", "relaxations with a learned potential, and not DFT (67 atoms): 1 s on one shared H100.", "r²SCAN+rVV10 rough relaxation of a proposed saddle across its mode in the DFT code, with the learned potential PET-MAD choosing the steps (67 atoms): 1,193 s on 16 vCPUs (AMD EPYC 9755).", "r²SCAN+rVV10 rough relaxation of a proposed minimum in the DFT code, with the learned potential PET-MAD choosing the steps (67 atoms): 1,220 s on 16 vCPUs (Intel Xeon Platinum 8488C)."]}